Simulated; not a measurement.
{"formula": "Na2ZnSn2S6", "space_group": "Fdd2", "property": "relaxed structure and ground state", "method": {"name": "HSEsol", "program": "dft", "in_general": "The crystal is relaxed with density functional theory in a plane-wave PAW code, using HSEsol, a hybrid of PBEsol with a quarter of exact exchange at short range, with spin. DFT starts from a learned potential's guess (PET-MAD or PET-OMat) where that lies near the starting structure, and from the starting structure too where the guess goes far. A few collinear magnetic orders are tried wherever a moment survives, and the relaxation keeps the starting symmetry unless such an order lowers it. All this is at 0 K, for perfectly ordered crystals, without zero-point energy, spin–orbit coupling, a Hubbard U or long-range dispersion forces. Here r²SCAN relaxes each crystal first and searches its magnetic orders. HSEsol then relaxes it again on a coarser k-mesh, and its energy is corrected to the usual mesh by the change that r²SCAN shows between the two. In HSE06, where we tested it, that leaves an error of about 2 meV per atom in an insulator, and up to 20 in a metal. Where both functionals give a crystal no moments and a gap of over 0.15 eV, and r²SCAN shows that the coarser mesh displaces its structure, that is corrected in the same way.", "caveats": ["HSEsol keeps HSE06's screening length, which HSE06's authors chose partly by its agreement with 13 solids' measured band gaps, and this crystal may have been among them."]}, "values": {"volume_Å3_per_atom": 25.1, "density_g_per_cm3": 3.25, "formation_energy_eV_per_atom": -0.808, "band_gap_eV": 2.84, "least_direct_gap_eV": 2.84, "magnetic_order": "none"}, "structure": {"cell": {"a": 12.92, "b": 23.48, "c": 7.281}, "sites": [["Na", "16b", 0.0798, 0.2014, 0], ["Zn", "8a", 0, 0, 0.2395], ["Sn", "16b", 0.1226, 0.1113, 0.5123], ["S", "16b", 0.0377, 0.4212, 0.557], ["S", "16b", 0.0555, 0.3639, 0.0707], ["S", "16b", 0.1042, 0.2657, 0.6729]], "relaxed_in": "HSEsol", "starting_structure": "a measured one from the Crystallography Open Database", "before_relaxation": {"space_group": "Fdd2", "cell": {"a": 12.951, "b": 23.58, "c": 7.285}, "sites": [["Na", "16b", 0.0803, 0.2028, 0], ["Zn", "8a", 0, 0, 0.2381], ["Sn", "16b", 0.1234, 0.1115, 0.511], ["S", "16b", 0.0374, 0.4209, 0.5546], ["S", "16b", 0.0545, 0.364, 0.0696], ["S", "16b", 0.1035, 0.266, 0.6728]]}}, "measured": ["Measured at an unlisted temperature: a = 12.951 Å, b = 23.580 Å and c = 7.285 Å (Yohannan and Vidyasagar, Journal of Solid State Chemistry, 2016; COD 1561496). The relaxed volume is 0.7% smaller. In the measured cell, the relaxed fractional coordinates put every atom within 0.04 Å of its measured place."], "notes_on_the_results": {"notes": ["Relaxed Na₂ZnSn₂S₆: space group Fdd2, 22 atoms in the primitive cell, 25.10 Å³ per atom, 3.25 g/cm³", "Neighbours: Na has 5 S (4 at 2.80 to 2.90 and 1 at 3.28 Å) [2 more S at 3.86 to 3.90 Å]. Zn has 4 S (2 at 2.33 and 2 at 2.34 Å) [ZnS₄ tetrahedron]. Sn has 4 S (2 at 2.36, 1 at 2.41 and 1 at 2.43 Å) [SnS₄ tetrahedron, angles 101 to 116°]. S1 has 1 Zn at 2.33 Å, 1 Sn at 2.36 Å (Zn–S–Sn 102°) and 2 Na at 2.90 and 3.28 Å. S2 has 2 Sn at 2.41 and 2.43 Å (102° apart) and 1 Na at 2.85 Å. S3 has 1 Zn at 2.34 Å, 1 Sn at 2.36 Å (Zn–S–Sn 102°) and 2 Na at 2.80 and 2.84 Å. The shortest Na–Sn distance is 3.60 Å, Zn–Sn 3.65 Å and Sn–Sn 3.76 Å.", "Formation energy: −0.808 eV per atom, from bcc Na (space group Im-3m), hcp Zn (space group P6_3/mmc), grey Sn (space group Fd-3m) and orthorhombic S₈ (space group Fddd).", "Magnetism: no moments.", "r²SCAN had relaxed the crystal to 25.78 Å³ per atom.", "Band gap (HSEsol): 2.84 eV, direct, at Γ. On this structure r²SCAN's gap is 2.32 eV, and direct."]}, "run_times": {"this_calculation": ["r²SCAN single point, 2 runs (22 atoms): 9 s (12 k-points) and 35 s (20 k-points, spin-polarised) on 4 vCPUs (AMD EPYC).", "r²SCAN single point, 2 runs (22 atoms, 75 k-points): 9 to 11 s each on 16 vCPUs (AMD EPYC).", "r²SCAN relaxation (22 atoms, 20 k-points, 6 steps): 22 s on 16 vCPUs (AMD EPYC).", "HSEsol relaxation (22 atoms, 12 k-points, 5 steps): 5.8 min on 16 vCPUs (AMD EPYC).", "r²SCAN single point with band energies (22 atoms, 20 k-points, bands at 27 k-points): 12 s on 16 vCPUs (AMD EPYC).", "r²SCAN single point with band energies, 2 runs (22 atoms, 20 k-points): 16 s (bands at 8 k-points) and 16 s (bands at 7 k-points) on 4 vCPUs (AMD EPYC).", "HSEsol single point (22 atoms, 24 k-points): 78 s on 32 vCPUs (AMD EPYC).", "Together these used 2.6 vCPU-hours."]}}